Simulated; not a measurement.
{"formula": "Cs3Cd2Br3Cl4", "space_group": "Immm", "property": "band gap", "method": {"name": "HSE06, without phonons or spin–orbit coupling, but for the values that name the coupling", "program": "dft", "known_error": "In our tests on 31 oxides and halides of Zn, Cd, Ga, In, Ge, Sn or Sb, HSE06's gap was nearly always narrower than the measured one, by 0.55 eV on average."}, "notes": ["Coordinates of k are in the reciprocal axes of the conventional cell."], "structure": {"cell": {"a": 5.252, "b": 5.459, "c": 27.812}, "sites": [["Cs", "2a", 0, 0, 0], ["Cs", "4i", 0, 0, 0.1835], ["Cd", "4i", 0, 0, 0.3991], ["Br", "2c", 0.5, 0.5, 0], ["Br", "4j", 0.5, 0, 0.0947], ["Cl", "4i", 0, 0, 0.3066], ["Cl", "4j", 0.5, 0, 0.4024]], "relaxed_in": "r²SCAN+rVV10", "starting_structure": "a calculated one from the Alexandria database"}, "values": {"band_gap_eV": 3.08, "gap_type": "indirect", "valence_top_at": "zone-boundary point k = (0.5, 0.5, 0)", "conduction_bottom_at": "Γ", "least_direct_gap_eV": 3.47, "least_direct_gap_at": "Γ", "band_gap_with_spin_orbit_eV": 3.03}, "ground_state": {"method": "r²SCAN+rVV10", "program": "dft", "energy_above_hull_meV_per_atom": 24, "band_gap_eV": 2.51, "magnetic_order": "none"}, "notes_on_the_results": {"notes": ["The gap with spin–orbit coupling is HSE06's, less the 0.05 eV that the coupling takes from the gap in r²SCAN on this structure."]}, "run_times": {"this_property": ["HSE06 single point with band energies (12 atoms, 25 k-points, bands at 7 k-points): 17 s on 16 vCPUs (Intel Xeon).", "r²SCAN single point, 2 runs (12 atoms): 11 s (25 k-points) and 20 s (100 k-points) on 4 vCPUs (Intel Xeon).", "r²SCAN single point with band energies (12 atoms, 25 k-points, bands at 47 k-points): 8 s on 16 vCPUs (Intel Xeon).", "r²SCAN single point with band energies (12 atoms, 25 k-points, bands at 25 k-points): 16 s on 4 vCPUs (Intel Xeon).", "r²SCAN+SOC single point with band energies (12 atoms, 25 k-points, with a search for the band edges over many further k-points): 10 s on 16 vCPUs (Intel Xeon).", "Together these used 12 vCPU-minutes.", "Of these, the runs added for a study of the band edges with spin–orbit coupling (methods run: r²SCAN, r²SCAN+SOC) used 7.9 vCPU-minutes.", "A calculation may also rest on runs that weren't added for it."]}}